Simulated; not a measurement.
{"formula": "Ba2SrCaO4", "space_group": "P2/m", "property": "lattice thermal conductivity", "of": {"temperature_K": 300}, "method": {"name": "the phonons' Boltzmann equation with three-phonon, four-phonon and isotope scattering, and wave-like tunnelling between branches, on forces from r²SCAN", "program": "The DFT code, phono3py 4.13 and FourPhonon 1.3, with our own scripts for the force constants", "known_error": "In our tests near 300 K, some in PBEsol, crystals that were too anharmonic for this method or had imaginary modes came out at 0.3 to 4 times the measured value."}, "notes": ["Ba and Sr are ordered here on sites with like surroundings, over which a real sample may mix them at random. The conductivity is the ordered model's. Scattering by disorder is left out, so the disordered alloy's may be several times lower, above all where it mixes unlike masses.", "An element's sites are numbered in the order in which the structure lists them.", "Wavevectors q are in the reciprocal axes of the conventional cell.", "The remaining notes are on the crystal's structure and ground state.", "The gap in r²SCAN is typically 20 to 30% too narrow, by our tests."], "caution": "Some of these results are doubtful; see the notes after them.", "values": {"conductivity_W_per_m_K": null}, "structure": {"cell": {"a": 6.422, "b": 3.712, "c": 6.491, "beta": 109.21}, "sites": [["Ba", "1a", 0, 0, 0], ["Ba", "1e", 0.5, 0.5, 0], ["Sr", "1f", 0, 0.5, 0.5], ["Ca", "1g", 0.5, 0, 0.5], ["O", "2m", 0.2499, 0, 0.7283], ["O", "2n", 0.2635, 0.5, 0.2737]], "relaxed_in": "r²SCAN", "starting_structure": "a calculated one from the Alexandria database"}, "ground_state": {"method": "r²SCAN", "program": "dft", "energy_above_hull_meV_per_atom": 72, "magnetic_order": "none"}, "notes_on_the_results": {"notes": ["The conductivity isn't settled, since at 300 K the calculated widths of its phonons are on average 9.7% of their frequencies, and we trust this perturbation theory only up to 8%. Without four-phonon scattering, whose calculated rates are unsure once they are so high, the mean width would be 6.3%. The fitted force constants give no imaginary phonon.", "The solution itself came to 1.74 W/(m K), as a mean over directions. That and the figures below may be far off, and count as no values. In our tests, crystals that were too anharmonic mostly came out at 0.4 to 0.9 times their measured conductivities, but CuI at 4 times. The force constants were fitted to the forces in 178 randomly displaced supercells, with Born charges found by perturbation theory with r²SCAN.", "By direction, the solution came to 1.77 W/(m K) along a, 1.68 along b and 1.81 along c.", "The heat capacity is 2.07 MJ/(m³ K). In displacements as large as classical thermal motion's, the cubic forces are 16% of the harmonic ones. The strongest bonds set that figure, which says little of a loosely held atom. Over all the modes, most of which carry little heat, the phonons' widths are on average 9.7% of their frequencies, and would be 6.3% without four-phonon scattering. Four-phonon collisions make 17% of the scattering of those that carry the heat.", "Half of the heat is carried by phonons below 64 cm⁻¹, and nine tenths below 323, in a spectrum that reaches 461. Half is carried by free paths of over 4.8 nm, in modes that hold 2.0% of the heat capacity. Half is carried by phonons that are faster than 2.4 km/s, and half by those that live longer than 2.2 ps. These medians follow whichever modes still carry the heat, so more scattering can raise them.", "By frequency, in steps of 50 cm⁻¹ from zero, the shares of the heat are 39, 29, 11, 3, 3, 3, 4 and 5%, with 3% above 400. By branch, counted from the lowest at each wavevector, the first 6 carry 14, 26, 17, 6, 4 and 4%, and the other 18 together 28%.", "These are the 8 modes with the largest shares of the heat on this mesh of 1,377 wavevectors, each with its number of equivalent wavevectors, its frequency, speed and lifetime, and their joint share: branch 2 at q = (1/9, 0, −1/9), ×2, 20 cm⁻¹, 2.8 km/s, 97 ps, 4.4%; branch 3 at q = (0, 0, 1/9), ×2, 33 cm⁻¹, 5.3 km/s, 22 ps, 3.5%; branch 1 at q = (1/9, 0, −1/9), ×2, 20 cm⁻¹, 2.7 km/s, 61 ps, 2.6%; branch 3 at q = (1/9, 0, 0), ×2, 31 cm⁻¹, 5.0 km/s, 18 ps, 2.6%; branch 2 at q = (1/9, 0, 1/9), ×2, 29 cm⁻¹, 2.8 km/s, 48 ps, 1.6%; branch 3 at q = (0, 1/17, 0), ×2, 27 cm⁻¹, 5.0 km/s, 12 ps, 1.5%; branch 1 at q = (0, 1/17, 1/9), ×4, 23 cm⁻¹, 2.7 km/s, 17 ps, 1.2%; branch 3 at q = (1/9, 1/17, −1/9), ×4, 45 cm⁻¹, 4.8 km/s, 5.0 ps, 1.1%. The modes nearest Γ also stand for the longer waves that the mesh misses, so their shares, and those of the lowest frequencies, depend on the mesh. The four-phonon rates are sampled at random, so the lifetime and share of a mode that is scattered mostly that way can be far off.", "It would be 19% higher without four-phonon scattering, the same with one isotope of each element, and 1% lower by relaxation times, which treat every collision as resisting the flow. Tunnelling between modes gives 22% of it, or 0.39 W/(m K), which is left out of the shares of the heat above. Our own correction for the longest sound waves, which phono3py's mesh samples poorly, gives 8% of the conductivity. In grains of 100 nm, whose walls scatter every phonon, it is 1.51 W/(m K), or 87% as much. That includes 0.39 W/(m K) of tunnelling, which was calculated again with the walls' scattering added to the modes' widths. Of the heat in those grains, tunnelling aside, half is carried below 80 cm⁻¹ and nine tenths below 343, and the lowest three branches carry 49%. With tunnelling, the conductivity within such a grain is 1.48 W/(m K) along a, 1.56 along b and 1.47 along c. Tunnelling isn't calculated again for the mean values without four-phonon scattering and with one isotope of each element, but is held at 0.39 W/(m K).", "By the fitted force constants, the lowest optical mode at Γ is 63 cm⁻¹, moving the atoms mostly along b, with 76% of its kinetic energy on Ba (46% on Ba1 and 29% on Ba2) and 16% on Ca; and the lowest mode of the waves that double the cell, at q = (0, 0, 1/2), is 53 cm⁻¹, moving the atoms mostly along b, with 98% of its kinetic energy on Ba (64% on Ba1 and 34% on Ba2). A mode can be low because its atoms are heavy, so these shares needn't show which atom is held most loosely.", "At 300 K its phonons are strongly damped. Heat then also shifts their frequencies, which is left out, and can change the value by a third or more.", "A separate calculation of its harmonic spectrum, by frozen waves, found no imaginary mode at its own wavevectors."]}, "run_times": {"this_property": ["Drawing of randomly displaced supercells: 2 s on 4 vCPUs (AMD EPYC).", "r²SCAN single point, 182 runs: from 5 s (24 atoms, 2×2×2 k-mesh) to 27 s (40 atoms, 8 k-points) on 4 vCPUs, summing to 33 min.", "r²SCAN DFPT permittivity and Born charges with their ground state (8 atoms, 120 k-points, further k-points of its own for the field's response): 14 s on 16 vCPUs (Intel Xeon).", "phono3py and FourPhonon, phonon Boltzmann transport with three-phonon scattering and randomly sampled four-phonon processes, after a fit of force constants to given forces (8 atoms, 1,377 three-phonon q-points): 5.2 min on 16 vCPUs (Intel Xeon).", "Together these used 3.6 vCPU-hours."]}}